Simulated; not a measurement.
{"formula": "Ag2ZnSiSe4", "space_group": "I-4", "property": "point defect", "of": {"defect": "Li on Zn's site"}, "method": {"name": "r²SCAN supercell at one k-point, searched from several starting structures in PBEsol, corrected for its size, and set against HSE06's band edges", "program": "VASP 6.6.1, with our DFT code for the band edges and the permittivity, and pydefect 0.10.1 for the correction", "known_error": "Twenty-four acceptors' levels were 0.26 eV from measured ones on average, and mostly too deep; formation energies were 0.5 eV off for Schottky and Frenkel pairs, nearly all in halides, and a like calculation of neutral oxygen vacancies was 0.8 eV off."}, "notes": ["Charges from +1 to −1 were calculated, in a supercell of 48 atoms whose images lie 10.9 Å apart. There, at one mean-value k-point, away from Γ, VASP relaxed seven defect structures with PBEsol, and then, with r²SCAN, the best at each charge that the defect held. A relaxation stops, often at its first step in the second functional, once it is predicted to gain under 4 meV more in the first or 8 meV in the second, and that gain is counted. One that runs out of steps may have up to 50 meV left. The size correction (after Kumagai and Oba) uses a static permittivity of 9.5 to 10.0 by axis.", "The remaining notes are on the crystal's structure and ground state.", "r²SCAN puts Cu's and Ag's filled d levels too high, so such a compound's gap is typically 0.6 to 1.1 eV too narrow, and can close."], "caution": "Some of these results are doubtful; see the notes after them.", "structure": {"cell": {"a": 5.981, "c": 10.79}, "sites": [["Ag", "2a", 0, 0, 0], ["Ag", "2c", 0, 0.5, 0.25], ["Zn", "2b", 0, 0, 0.5], ["Si", "2d", 0, 0.5, 0.75], ["Se", "8g", 0.2096, 0.2645, 0.6295]], "relaxed_in": "r²SCAN", "starting_structure": "a calculated one, made by putting other elements into a structure from the Materials Project or the Crystallography Open Database and relaxing it with the learned potential PET-OMat"}, "values": {"host_band_gap_eV": 1.97, "stable_charges": [0, -1], "transition_levels": [{"charges": "0/-1", "above_valence_band_eV": 0.18, "below_conduction_band_eV": 1.79, "kind": "probably a shallow acceptor"}], "formation_energy_with_fermi_level_at_valence_band_top_eV": {"+1": 1.25, "0": 0.78, "-1": 0.96}, "formation_energy_with_fermi_level_in_mid_gap_eV": -0.03, "growth_for_these_energies": {"favours_the_defect": "most", "chemical_potentials_from_elements_at_0_K_eV": {"Li": -2.32, "Zn": -1.7}, "in_equilibrium_with": ["the phases into which the crystal would decompose, in its place", "elemental Se", "solid Ag₈SiSe₆ from Alexandria", "solid SiSe₂ (structure by analogy)", "solid Li₂ZnSiSe₄ (structure by analogy)"]}, "unpaired_electrons": {"0": 1, "-1": 0}}, "ground_state": {"method": "r²SCAN", "program": "our DFT code", "energy_above_hull_meV_per_atom": 6, "magnetic_order": "none"}, "notes_on_the_results": {"notes": ["Aligned by the mean electrostatic potential, HSE06's valence-band top lies 0.38 eV below r²SCAN's, and its conduction-band bottom 0.21 eV above r²SCAN's, whose gap is 1.38 eV with the supercell's settings. Unless it is said below, a deep level stays put while those edges move, so its depth changes by that edge's shift.", "No positive state was found to be stable in the gap (though the crossing (+1/0) lies only 0.47 eV inside the valence band). At a charge of 0 the hole has a wide orbital made of the band's own states, so that hole's energy is counted from the valence-band top, and moves with it from r²SCAN to HSE06.", "At a charge of −1, it has 4 Se at 2.49 Å, where Zn had 4 Se at 2.45 Å. At a charge of 0, with one unpaired electron, it has 4 Se at 2.50 Å, where Zn had 4 Se at 2.45 Å.", "At a charge of +1 it or the atoms near it can rearrange, but the best such structure that was found misses being stable by 0.47 eV where it comes nearest: it has 4 Se at 2.36 to 2.60 Å, where Zn had 4 Se at 2.45 Å, and lies 0.7 Å off the site, and 2 Se atoms have moved 0.8 Å off their sites.", "These energies put the crystal 6 meV per atom above its competing phases of other formulas, which is within the functional's error, so it is taken as level with them, which narrows the chemical potentials' range or fixes them.", "The following capture's numbers are only for information, and aren't settled, since a carrier has a wide orbital, which so small a cell confines. At a charge of 0 the defect can capture an electron from the conduction-band bottom, which frees 1.79 eV. The atoms then move, by 1.0 amu^½ Å in mass-weighted distance, and give 0.08 eV to phonons, so the emission peaks at 1.72 eV. Of that relaxation, 0.06 eV is the correction for the cell's size, mostly for the ions' polarisation beyond it. The motion and its forces are only those within the cell. They relax too little within the cell for the phonons' energy to be told from noise, but by a classical estimate the band is 0.15 eV wide at half its height at 300 K. As it came, that energy is 23 meV, for a Huang–Rhys factor of 3.3, which is only for information. The two states' parabolas cross 9.7 eV up, which is the classical barrier to capture without light. Any error in HSE06's gap passes into these energies.", "With the Fermi level less than 1.02 eV below the conduction-band bottom its energy is below zero, so it would form until it had pushed the Fermi level back.", "The level (0/−1) is probably shallow, since nearly all of its depth is the correction for the cell's size. Only the nearest neighbours are listed, so longer bonds may be left out."]}, "run_times": {"this_property": ["Our DFT code, r²SCAN single point (8 atoms, 4×4×4 k-mesh): 10 s on 4 vCPUs (AMD EPYC).", "Our DFT code, HSE06 single point with band energies (8 atoms, 75 k-points, bands at 2 k-points): 57 s on 16 vCPUs (AMD EPYC).", "Our DFT code, r²SCAN single point with band energies (8 atoms, 5×5×5 k-mesh, bands at 4 k-points): 11 s on 4 vCPUs (AMD EPYC).", "Our DFT code, r²SCAN DFPT Γ-point phonons, permittivity and Born charges with their ground state (8 atoms, 128 k-points, further k-points of its own for the field's response): 70 s on 16 vCPUs (AMD EPYC).", "pydefect, finite-size charge corrections, 8 runs: 1 to 2 s each on 4 vCPUs (AMD EPYC), summing to 15 s.", "Its runs, timed or not, include those on the perfect crystal, and any on an element, but not those behind its hull of competing phases."]}}